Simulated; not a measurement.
{"formula": "NaCa2MnCl8", "space_group": "P2/m", "property": "refractive index and optical absorption", "method": {"name": "r²SCAN+U+rVV10 by independent particles, moved to HSE06's gap, without excitons, local fields, phonons or spin–orbit coupling", "program": "dft", "known_error": "We have no test on magnets, and in our tests on 54 other crystals with direct gaps over 1.2 eV, it missed the refractive index measured below the gap by 3% on average."}, "notes": ["The onsets share the error of HSE06's gap. In our tests on 44 magnetic insulators of 3d metals, HSE06 missed the measured gap, mostly an edge of absorption, by 0.7 eV on average, and was usually too wide.", "The remaining notes are on the crystal's structure and ground state.", "In our tests on five chlorides and bromides, the gap in r²SCAN with a U was up to 1.5 eV too narrow.", "r²SCAN+U+rVV10 can choose the wrong magnetic order, or give one to a crystal that really has none."], "caution": "Some of these results are doubtful; see the notes after them.", "structure": {"cell": {"a": 5.941, "b": 7.94, "c": 6.427, "beta": 91.32}, "sites": [["Na", "1a", 0, 0, 0], ["Ca", "2l", 0.5, 0.2549, 0.5], ["Mn", "1b", 0, 0.5, 0], ["Cl", "2m", 0.2726, 0, 0.6697], ["Cl", "2n", 0.2441, 0.5, 0.6651], ["Cl", "4o", 0.2277, 0.2891, 0.1403]], "relaxed_in": "r²SCAN+U+rVV10 (U = 1.7 eV on Mn)", "starting_structure": "a calculated one from the Alexandria database"}, "values": {"refractive_index_at_long_wavelengths": 1.79, "electronic_permittivity": 3.21, "refractive_index_at_589_nm": 1.92, "refractive_index_at_589_nm_by_polarisation": {"at 31° from c": 1.72, "along b": 2.0, "at 32° from a": 2.02}, "birefringence_at_long_wavelengths": 0.154, "birefringence_at_589_nm": 0.302, "abbe_number": null, "onset_of_direct_absorption_at_1_per_μm_eV": 2.28, "onset_above_band_gap_eV": 0.14, "onset_of_direct_absorption_at_10_per_μm_eV": 4.59, "direct_absorption_at_589_nm_per_μm": 0, "efficiency_of_an_ideal_solar_cell_0.5_μm_thick_by_direct_absorption_percent": 15.8}, "ground_state": {"method": "r²SCAN+U+rVV10", "program": "dft", "energy_above_hull_meV_per_atom": 40, "magnetic_order": "antiferromagnetic"}, "notes_on_the_results": {"notes": ["Every transition is moved up by 1.09 eV, which makes the least direct gap 2.15 eV, as in HSE06. That is also its band gap, to within 0.02 eV.", "The transition across r²SCAN+U+rVV10's least direct gap is forbidden or nearly so: its Kane energy 2|p|²/m is under 0.01 eV. No transition at that point up to 3.0 eV higher has a mean Kane energy of 1 eV.", "Some polarisation reaches 1 per μm at 2.25 eV, but from 4.31 to 4.46 eV none does, and only at 5.02 eV do they all. The first polarisation lies along b and the last at 34° from c, 90° apart. In between, the strongest absorption falls back to 0.51 per μm, at 4.45 eV.", "Up to 9 eV, the mean ε₂, smoothed by 0.1 eV, has 6 peaks, of which the lowest in energy and the most prominent are 1.1 at 2.6 eV, 1.9 at 4.8 eV, 1.1 at 6.0 eV and 2.9 at 8.5 eV.", "The mean index rises by 0.0453 from 656 to 486 nm, for an Abbe number of 20.3, which doesn't count, since the crystal absorbs at or near those wavelengths.", "Sunlight (AM1.5G) offers 11.6 mA/cm² above the band gap of 2.14 eV, of which a film 500 nm thick on a mirror, with no reflection at its front, absorbs 9.4. With only the radiative loss of a perfect absorber with that gap, a film's efficiency would be 15.8%. That is as uncertain as the absorption near the edge.", "The shift exceeds the gap that it corrects, so the strength of the absorption near the edge is uncertain. Where that absorption is strong, the index is uncertain too, even at long wavelengths. In a magnet one shift for all transitions is crude, and those within an ion's own shell, which colour many such crystals, are missing.", "A weaker band lies below the main absorption, and the onset at 1 per μm may be either's."]}, "run_times": {"this_property": ["HSE06 single point with band energies (24 atoms, 18 k-points, bands at 8 k-points, spin-polarised): 46 s on 32 vCPUs (Intel Xeon).", "r²SCAN+U+rVV10 single point with independent-particle optics (24 atoms, 72 k-points, 36-point k-mesh for the optics, 240 bands, k·p interpolation between the k-points, spin-polarised): 2.1 min on 16 vCPUs (Intel Xeon).", "r²SCAN+U+rVV10 single point with independent-particle optics (24 atoms, 72 k-points, 1 k-point for the optics, 66 empty bands, spin-polarised): 74 s on 16 vCPUs (Intel Xeon).", "Together these used 78 vCPU-minutes."]}}